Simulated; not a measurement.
{"formula": "Te2Se", "space_group": "P6_3mc", "property": "point defect", "of": {"defect": "Cl on Se's site"}, "method": {"name": "HSE06 supercell at one k-point, with the atoms held where r²SCAN+rVV10 left them after a search in PBEsol, and corrected for its size", "program": "VASP 6.6.1, with our DFT code for the band gap and the permittivities, and pydefect 0.10.1 for the correction"}, "notes": ["Charges from +1 to −1 were calculated, in a supercell of 48 atoms whose images lie 10.8 Å apart. There, at one mean-value k-point, away from Γ, VASP relaxed twelve defect structures with PBEsol, and then, with r²SCAN+rVV10, the best at each charge that the defect held. A relaxation stops, often at its first step in the second functional, once it is predicted to gain under 4 meV more in the first or 8 meV in the second, and that gain is counted. One that runs out of steps may have up to 50 meV left. The size correction (after Kumagai and Oba) uses a static permittivity of 18 to 194 by axis.", "Only the nearest neighbours are listed, so longer bonds may be left out.", "A shallow level's depth isn't the hybrid's own, since the model takes its mass and permittivity from the study in r²SCAN.", "The remaining notes are on the crystal's structure and ground state.", "Without spin–orbit coupling, a narrow gap in r²SCAN+rVV10 of a compound of Sb, Te, Hg or Tl can be too wide as well as too narrow.", "With spin–orbit coupling a gap in r²SCAN+rVV10 is usually too narrow, so it needn't be nearer the real one than the gap without."], "structure": {"cell": {"a": 4.07, "c": 12.738}, "sites": [["Te", "2a", 0, 0, 0], ["Te", "2b", "1/3", "2/3", 0.1472], ["Se", "2b", "1/3", "2/3", 0.7738]], "relaxed_in": "r²SCAN+rVV10", "starting_structure": "a calculated one from the Open Quantum Materials Database"}, "values": {"host_band_gap_eV": 0.8, "stable_charges": [1, 0], "transition_levels": [{"charges": "+1/0", "above_valence_band_eV": 0.8, "below_conduction_band_eV": 0.0, "kind": "shallow donor"}]}, "ground_state": {"method": "r²SCAN+rVV10", "program": "our DFT code", "energy_above_hull_meV_per_atom": 56, "magnetic_order": "none"}, "notes_on_the_results": {"notes": ["VASP then ran HSE06 on three of the defect's structures and on the perfect cell, with the atoms held. Those are the states that were stable in r²SCAN or might become so, and the hybrid hasn't tested any other charge. The valence-band top is the perfect cell's highest level, moved by r²SCAN's step from its k-point to the true top, and the gap of 0.8 eV is HSE06's by our DFT code. These values leave out spin–orbit coupling, which narrows the ground state's gap by 0.31 eV.", "As the Fermi level rises through the gap, the defect's charge goes from +1 to 0. (+1/0) is shallow: no deeper state of its electron was found, and a hydrogen-like model with a calculated band mass of 0.17 free-electron masses binds it by under 0.01 eV. No negative state was found to be stable in the gap (though the crossing (+1/−1) lies only 0.24 eV inside the conduction band).", "Counting from the valence-band top, the study from r²SCAN+rVV10's energies, in the same gap, has (+1/0) shallow, under 0.01 eV from the conduction-band bottom by a hydrogen-like model.", "At a charge of +1, it has 3 Te at 2.97 Å, where Se had 3 Te at 2.85 Å.", "The remaining notes are on the crystal's structure and ground state.", "The crystal's relaxation began in space group Cmc2_1 with 6 atoms in the primitive cell, and ended within 0.03 Å of the higher symmetry of space group P6_3mc.", "The crystal lies 56 meV per atom above another structure of this formula, one from our own calculations in space group C2, whose strongest bonds, judged by their lengths, form chains."], "on_the_method": {"known_error": "Twenty donors' levels were 0.13 eV from measured ones on average, but the eight deeper than 0.1 eV were 0.3 off and the worst 1.2."}}, "run_times": {"this_property": ["Our DFT code, r²SCAN single point, 2 runs (6 atoms): 11 s (48 k-points) and 18 s (243 k-points) on 4 vCPUs (AMD EPYC).", "Our DFT code, r²SCAN single point with band energies, 4 runs (6 atoms, 128 k-points): from 14 s (bands at 10 k-points) to 35 s (bands at 147 k-points) on 4 vCPUs (AMD EPYC), summing to 93 s.", "Our DFT code, HSE06 single point with band energies (6 atoms, 96 k-points, bands at 9 k-points): 2.6 min on 16 vCPUs (AMD EPYC).", "Our DFT code, r²SCAN single point with band energies (6 atoms, 96 k-points, bands at 4 k-points): 12 s on 4 vCPUs (AMD EPYC).", "Our DFT code, r²SCAN DFPT Γ-point phonons, permittivity and Born charges with their ground state (6 atoms, 243 k-points, 784-point k-mesh for the density and further k-points of its own for the field's response): 1.7 min on 16 vCPUs (AMD EPYC).", "pydefect, finite-size charge corrections, 16 runs: 2 to 3 s each on 4 vCPUs (AMD EPYC), summing to 46 s.", "Its runs, timed or not, include those on the perfect crystal, and the semilocal search for the defect's structures."]}}